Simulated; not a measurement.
{"formula": "Ag2SiTe3", "space_group": "Cmc2_1", "property": "piezoelectric response", "method": {"name": "r²SCAN+rVV10, from the Berry phases and stresses of strained cells, the Born charges and the vibrations at Γ, at 0 K, with the response to a field in r²SCAN", "program": "dft", "known_error": "In our tests of r²SCAN on three crystals like wurtzite, d₃₃ was 2 to 20% from the measured one, and a soft crystal's coefficients, or those whose electrons' and atoms' parts largely cancel, can be much further off."}, "notes": ["The coefficients are the independent ones of one domain, in Voigt's notation, with x along a and y in the plane of a and b. e is for a held strain, and d for a free crystal.", "The values leave out spin–orbit coupling.", "The remaining notes are on the crystal's structure and ground state.", "r²SCAN+rVV10 puts Cu's and Ag's filled d levels too high, so such a compound's gap is typically 0.6 to 1.1 eV too narrow, and can close."], "structure": {"cell": {"a": 13.09, "b": 7.636, "c": 7.179}, "sites": [["Ag", "8b", 0.159, 0.1581, 0], ["Si", "4a", 0, 0.3399, 0.472], ["Te", "4a", 0, 0.3473, 0.8393], ["Te", "8b", 0.1593, 0.186, 0.3817]], "relaxed_in": "r²SCAN+rVV10", "starting_structure": "a calculated one from the Alexandria database"}, "values": {"largest_longitudinal_e_C_per_m2": 0.13, "largest_longitudinal_d_pC_per_N": 3.1, "largest_shear_d_pC_per_N": 5.3, "size_of_hydrostatic_d_pC_per_N": 1.7, "largest_longitudinal_g_mV_m_per_N": 29.0, "largest_thickness_coupling_k2_percent": 0.2, "largest_shear_thickness_coupling_k2_percent": 0.2, "largest_clamped_film_e31f_C_per_m2": 0.09, "largest_harvesting_figure_GPa": 0.1, "e_C_per_m2": {"e15": -0.06, "e24": -0.05, "e31": 0.0, "e32": -0.14, "e33": -0.12}, "d_pC_per_N": {"d15": -4.4, "d24": -4.4, "d31": 2.5, "d32": -2.9, "d33": -1.3}, "elastic_constants_GPa": {"C11": 65.4, "C12": 39.9, "C13": 33.8, "C22": 68.6, "C23": 34.8, "C33": 80.7, "C44": 11.5, "C55": 12.8, "C66": 13.4}}, "ground_state": {"method": "r²SCAN+rVV10", "program": "dft", "energy_above_hull_meV_per_atom": 22, "magnetic_order": "none"}, "notes_on_the_results": {"notes": ["The longitudinal e is largest in size along (x, y, z) = (0.00, 0.58, 0.81), at −0.13 C/m². Of that, −0.12 comes from the electrons with the atoms held, and −0.01 from the atoms' shifts.", "A plate's most nearly longitudinal thickness vibration has a coupling k² of up to 0.2%, with the plate's normal along (x, y, z) = (0.00, 0.70, 0.72). Along it, the static permittivity with the cell held is 12.3, and the stiffness against stretching is 66 GPa. A shear thickness vibration's k² is up to 0.2%, with the normal along a. Its motion is along (x, y, z) = (0.00, 0.00, 1.00), with an e of 0.06 C/m² in size and a stiffness at zero field of 12.8 GPa. The static permittivity along that normal is 11.3.", "In a film that its substrate holds in the plane, the transverse coefficient e₃₁,f, which is the charge on its faces for a stretch in the plane, is up to 0.09 C/m² in size, with the film's normal along c. With that normal, e₃₁,f is −0.09 C/m² for a stretch along (x, y, z) = (0.00, 1.00, 0.00), against +0.05 for one across that. Of the −0.09, +0.61 comes from the electrons with the atoms held, and −0.70 from the atoms' shifts. The harvesting figure e₃₁,f²/ε is up to 0.1 GPa, with the normal along c, where the film's relative permittivity is 13.4.", "In size, the largest longitudinal d is 3.1 pC/N, along (x, y, z) = (0.00, 0.77, 0.64). The largest voltage coefficient g of a plate with electrodes on its faces, which is d over the free crystal's permittivity, both along its normal, is 29.0 mV m/N, along (x, y, z) = (0.00, 0.80, 0.61). The largest shear coefficient of any cut is 5.3 pC/N in size, with the field along c, and the shear in the plane normal to the field. The hydrostatic coefficient, which is the polarisation that an equal pressure on all sides gives, is 1.7 pC/N in size. For a field along the polar axis, in whichever sense gives the larger result, the least of the three principal strain coefficients is −2.5 pC/N.", "The remaining notes are on the crystal's structure and ground state.", "Another structure of this formula, one built by analogy with a form of Ag₂SiS₃, in space group P2_1/c, lies 7 meV per atom below the crystal."]}, "run_times": {"this_property": ["r²SCAN+rVV10 finite-difference Γ-point phonons with their ground state (12 atoms, 72 k-points): 3.5 min on 16 vCPUs (AMD EPYC).", "r²SCAN DFPT permittivity and Born charges with their ground state (12 atoms, 72 k-points, further k-points of its own for the field's response): 2.0 min on 16 vCPUs (AMD EPYC).", "r²SCAN+rVV10 single point with Berry-phase polarisation, 7 runs (12 atoms, 252 k-points): 2.0 to 2.8 min each on 16 vCPUs (AMD EPYC), summing to 16 min.", "Together these used 5.7 vCPU-hours."]}}